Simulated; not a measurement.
{"material": "ScGe2", "space_group": "Cmcm (63)", "method": "Plane-wave PAW DFT in our DFT code, on a perfect, fully ordered crystal, which may really be disordered, or stable only at another pressure or temperature. The main method, r²SCAN, relaxed it at 0 K within its space group, and searched its primitive cell for a lower electronic or magnetic state. Its Fermi surface is in r²SCAN, PBEsol, LAK (the meta-GGA of Lebeda, Aschebrock and Kümmel), HSE06 and r²SCAN with spin–orbit coupling, all from that structure and any moments, with no further search. Spin–orbit coupling is left out unless it's named. The interpolated bands were cut into sheets at a row of energies, for a thermal mean at 295 K, and Chambers's formula was summed over the electrons' semiclassical orbits on them, without magnetic breakdown. Except in any section on phonons, the scattering isn't calculated. Every state is assumed to have either the same mean free path λ or the same relaxation time, whose size then cancels from the weak-field Hall coefficient. In r²SCAN with spin–orbit coupling the sheets are the program's coarser ones, since the run with the usual ones failed. The Hall tensors for assumed scattering in r²SCAN with spin–orbit coupling, at 295 K, and any bands' parts of them, come instead from further runs, in which our own code summed the weak-field limit of Chambers's formula over the sheets' triangles, with no orbits. Those sheets were cut at the usual accuracy, though in r²SCAN with spin–orbit coupling without the program's optional refinement.", "definitions": "The Hall tensor R is that of E = (R B) × J, and is negative for electrons. Its mean is a third of its trace. The Hall density is 1/|eR|, from that mean, and counts the carriers only for a single round pocket. ρλ is the resistivity times an equal path, and its mean is that of the mean conductivity. The Hall mobility is the size of the mean R over the mean resistivity, so in an anisotropic metal it mixes directions. It's left out where the anisotropy is extreme, or puts it above the mobility for every choice of axes. The ballistic conductance is per area of the named plane. x lies along a, y in the plane of a and b, and z at right angles to both.", "tests": "Our tests, as shares of a Hall tensor's largest component (or of 0.5e-10 m³/C, if that is more), for assumed scattering: in the main method, finer meshes and sheets moved about 4,000 metals' tensors at 0 K by a median 0.3%, about one in 100 by over 10%, and the worst by 56%. Our own sum over the triangles stands in for the orbits where the usual sheets failed, where ρλ differs over tenfold between directions, or where the tensors at 0 and 295 K lie very far apart. In PBEsol, VASP with BoltzTraP2 repeated 131 cells of up to 8 atoms within a median 2.5% for equal paths and 5% for equal times, though a tenth were over about 20% off, and the worst 73%. The finer settings moved the mean transverse magnetoresistance at 100 T nm by a median 0.3% of itself and up to 20%, where it's over 0.001%. HSE06's k-mesh is twice as coarse as the others', and neither it nor the phonons' meshes were tested.", "lab_check": "Our Hall coefficients missed their lab check, which was fixed beforehand for equal paths. In 15 nonmagnetic compounds at room temperature, two of them silicides and none an aluminide, the main method's differed from the measured ones by a median 59%, with one sign wrong, and 5 of 14 elements' signs were wrong too. For equal times the compounds' differed by 57%, with no sign wrong. With the phonons' own scattering they differed by 39%, with no sign wrong, in the 14 that gave a value. Most of the measurements are of films or were read off figures, and three doubtful ones were left out. Other studies of three of our worst misses, which we looked for only afterwards, differ from those used by up to tenfold and lie nearer to ours, so these figures may overstate our errors up to twofold.", "series": ["The Ge–Sc system: Hall coefficients", "Crystals in Cmcm with 2+2 Ge and 2 X in the primitive cell: Hall coefficients"], "doubts": ["Some of these results are doubtful; see the notes after them."], "with_the_phonons'_scattering": {"method": "The linearised Boltzmann equation was solved at 295 K, at each functional's own 0 K lattice and without spin–orbit coupling, with harmonic phonons and their couplings from density-functional perturbation theory. It leaves out thermal expansion, anharmonicity, defects and all other scattering. The mean free path is ρλ over the resistivity, averaged over three axes.", "by_method": {"r²SCAN": {"Hall_coefficient_1e-10_m3_C": {"field along a": 0.321, "field along b": -0.039, "field along c": 1.71, "mean": 0.664}, "resistivity_uohm_cm": {"along a": 19.2, "along b": 31.7, "along c": 13.4, "mean": 18.9}, "mean_free_path_nm": 6.65, "Hall_mobility_cm2_V_s": 3.5, "cell_lengths_A": [3.866, 15.066, 3.787]}}, "the_resistivity's_lab_check": "This method missed its lab check. At room temperature the main method differed from the measured phonon-limited resistivities of 10 compounds by a factor of 1.6 on average (7 too low). Studies of one compound can differ by 70%. It differed from 16 less certain values, most of which include defects' resistance, by a factor of 1.9 on average (15 too low)."}, "Hall_coefficient_at_295_K_for_assumed_scattering_1e-10_m3_C": {"r²SCAN": {"equal_mean_free_paths": {"field along a": 1.38, "field along b": 0.888, "field along c": 3.71, "mean": 1.99}, "equal_relaxation_times": {"field along a": 0.18, "field along b": -0.389, "field along c": 1.4, "mean": 0.398}}, "PBEsol": {"equal_mean_free_paths": {"field along a": 1.38, "field along b": 0.7, "field along c": 3.6, "mean": 1.89}, "equal_relaxation_times": {"field along a": 0.15, "field along b": -0.531, "field along c": 1.13, "mean": 0.251}}, "LAK": {"equal_mean_free_paths": {"field along a": 1.41, "field along b": 0.963, "field along c": 3.98, "mean": 2.12}, "equal_relaxation_times": {"field along a": 0.202, "field along b": -0.314, "field along c": 1.69, "mean": 0.525}}, "HSE06": {"equal_mean_free_paths": {"field along a": 1.33, "field along b": 1.13, "field along c": 3.51, "mean": 1.99}, "equal_relaxation_times": {"field along a": 0.284, "field along b": -0.248, "field along c": 1.48, "mean": 0.507}}, "r²SCAN with spin–orbit coupling": {"equal_mean_free_paths": {"field along a": 1.32, "field along b": 0.913, "field along c": 3.71, "mean": 1.98}, "equal_relaxation_times": {"field along a": 0.142, "field along b": -0.376, "field along c": 1.36, "mean": 0.377}}}, "its_mean_for_equal_paths": {"sign": "All 5 methods with a value have it positive, though they share that assumption.", "range_across_methods_1e-10_m3_C": 0.23, "as_percent_of_their_mean_size": 12.0}, "from_that_mean": {"r²SCAN": {"sign": "as of holes", "Hall_density_1e22_per_cm3": 3.14, "Hall_density_per_atom": 0.577, "Hall_mobility_for_each_nm_of_path_cm2_V_s": 1.55}, "PBEsol": {"sign": "as of holes", "Hall_density_1e22_per_cm3": 3.3, "Hall_density_per_atom": 0.607, "Hall_mobility_for_each_nm_of_path_cm2_V_s": 1.49}, "LAK": {"sign": "as of holes", "Hall_density_1e22_per_cm3": 2.95, "Hall_density_per_atom": 0.542, "Hall_mobility_for_each_nm_of_path_cm2_V_s": 1.64}, "HSE06": {"sign": "as of holes", "Hall_density_1e22_per_cm3": 3.14, "Hall_density_per_atom": 0.577, "Hall_mobility_for_each_nm_of_path_cm2_V_s": 1.55}, "r²SCAN with spin–orbit coupling": {"sign": "as of holes", "Hall_density_1e22_per_cm3": 3.15, "Hall_density_per_atom": 0.579, "Hall_mobility_for_each_nm_of_path_cm2_V_s": 1.54}}, "by_band_in_r²SCAN_for_equal_paths": {"about": "The bands near the Fermi level, upwards in energy, but for those with next to no part. Two that a screw axis sticks together on a face of the zone count as one.", "bands": [{"percent_of_the_conductivity": 20.6, "part_of_the_mean_Hall_coefficient_1e-10_m3_C": 3.08}, {"percent_of_the_conductivity": 79.4, "part_of_the_mean_Hall_coefficient_1e-10_m3_C": -1.09}]}, "magnetoresistance": {"about": "The rise of the resistivity in a field, in % and to no finer than 0.001, for equal paths. It depends only on the field times the path. A mean is over fields and currents along x, y and z. These values have no lab check.", "transverse_mean": {"r²SCAN": {"100 T nm": 1.7, "1000 T nm": 38.0}, "PBEsol": {"100 T nm": 1.7, "1000 T nm": 39.0}, "LAK": {"100 T nm": 1.7, "1000 T nm": 38.0}, "HSE06": {"100 T nm": 1.7, "1000 T nm": 38.0}, "r²SCAN with spin–orbit coupling": {"100 T nm": 1.7, "1000 T nm": 39.0}}, "longitudinal_mean": {"r²SCAN": {"100 T nm": 0.85, "1000 T nm": 18.0}, "PBEsol": {"100 T nm": 0.84, "1000 T nm": 18.0}, "LAK": {"100 T nm": 0.81, "1000 T nm": 17.0}, "HSE06": {"100 T nm": 0.85, "1000 T nm": 17.0}, "r²SCAN with spin–orbit coupling": {"100 T nm": 0.79, "1000 T nm": 17.0}}, "in_r²SCAN_at_100_T_nm": {"field along x": {"current along x": 0.97, "current along y": 1.7, "current along z": 0.77}, "field along y": {"current along x": 2.2, "current along y": 0.99, "current along z": 1.1}, "field along z": {"current along x": 2.1, "current along y": 2.0, "current along z": 0.58}}}, "Fermi_surface": {"r²SCAN": {"rho_lambda_1e-16_ohm_m2": {"along a": 12.9, "along b": 19.4, "along c": 9.55, "mean": 12.8}, "mean_speed_1e5_m_s": 8.2, "ballistic_conductance_1e15_S_m2": {"(001)": 0.709, "(100)": 0.594, "(010)": 0.439, "(110)": 0.588, "(101)": 0.631, "(011)": 0.703, "(111)": 0.625}}, "PBEsol": {"rho_lambda_1e-16_ohm_m2": {"along a": 12.7, "along b": 19.3, "along c": 9.47, "mean": 12.7}, "mean_speed_1e5_m_s": 7.67, "ballistic_conductance_1e15_S_m2": {"(001)": 0.715, "(100)": 0.603, "(010)": 0.443, "(110)": 0.597, "(101)": 0.64, "(011)": 0.709, "(111)": 0.634}}, "LAK": {"rho_lambda_1e-16_ohm_m2": {"along a": 12.9, "along b": 19.3, "along c": 9.73, "mean": 12.9}, "mean_speed_1e5_m_s": 8.38, "ballistic_conductance_1e15_S_m2": {"(001)": 0.698, "(100)": 0.595, "(010)": 0.441, "(110)": 0.589, "(101)": 0.626, "(011)": 0.694, "(111)": 0.62}}, "HSE06": {"rho_lambda_1e-16_ohm_m2": {"along a": 12.8, "along b": 19.4, "along c": 9.53, "mean": 12.8}, "mean_speed_1e5_m_s": 9.44, "ballistic_conductance_1e15_S_m2": {"(001)": 0.709, "(100)": 0.596, "(010)": 0.436, "(110)": 0.59, "(101)": 0.634, "(011)": 0.704, "(111)": 0.627}}, "r²SCAN with spin–orbit coupling": {"rho_lambda_1e-16_ohm_m2": {"along a": 13.0, "along b": 19.5, "along c": 9.6, "mean": 12.9}, "mean_speed_1e5_m_s": 8.13, "ballistic_conductance_1e15_S_m2": {"(001)": 0.705, "(100)": 0.592, "(010)": 0.437, "(110)": 0.586, "(101)": 0.63, "(011)": 0.7, "(111)": 0.623}}}, "at_0_K": {"Hall_coefficient_1e-10_m3_C": {"r²SCAN": {"equal_mean_free_paths": {"field along a": 1.48, "field along b": 0.96, "field along c": 4.22, "mean": 2.22}, "equal_relaxation_times": {"field along a": 0.19, "field along b": -0.4, "field along c": 1.52, "mean": 0.435}}}, "largest_change_of_a_component_with_finer_meshes_and_sheets_in_r²SCAN": {"equal_mean_free_paths": {"1e-10_m3_C": 0.015, "percent_of_the_largest_component": 0.4}, "equal_relaxation_times": {"1e-10_m3_C": 0.006, "percent_of_the_largest_component": 0.4}}}, "copper_calculated_likewise": {"Hall_coefficient_at_295_K_1e-10_m3_C": {"with_the_phonons'_scattering": {"r²SCAN": -0.399, "PBEsol": -0.389, "RPBE": -0.477}, "equal_mean_free_paths": {"r²SCAN": -0.357, "PBEsol": -0.358, "LAK": -0.35, "HSE06": -0.375}, "equal_relaxation_times": {"r²SCAN": -0.452, "PBEsol": -0.453, "LAK": -0.444, "HSE06": -0.472}}, "transverse_magnetoresistance_at_100_T_nm_percent": {"r²SCAN": 0.027, "PBEsol": 0.027, "LAK": 0.027, "HSE06": 0.028}}, "structure_in_r²SCAN": {"conventional_cell": {"lengths_A": [3.8665, 15.0658, 3.7867], "angles_deg": [90.0, 90.0, 90.0]}, "primitive_vectors_A": [[1.9332, -7.5329, 0.0], [1.9332, 7.5329, 0.0], [0.0, 0.0, 3.7867]], "fractional_sites": [["Sc", 0.8971, 0.1029, 0.25], ["Sc", 0.1029, 0.8971, 0.75], ["Ge", 0.5558, 0.4442, 0.25], ["Ge", 0.4442, 0.5558, 0.75], ["Ge", 0.2516, 0.7484, 0.25], ["Ge", 0.7484, 0.2516, 0.75]]}, "notes_on_the_results": {"doubts": ["In HSE06 the program warned of a possible lower state, with a gap or unpaired spins, though true metals can get that warning too. None was searched for.", "For a field along at least one axis, the Hall coefficient's sign depends on the scattering.", "In r²SCAN its ρλ differs 2-fold between directions, so a polycrystal's Hall coefficient can lie far from this mean."]}, "run_times": ["r²SCAN relaxation of the crystal, with a search for lower electronic states, in our DFT code (6 atoms): 121 s on 32 vCPUs (AMD EPYC).", "r²SCAN Fermi sheets at 295 K, with their orbits in a magnetic field, in our DFT code (6 atoms): 230 s on 16 vCPUs (Intel Xeon).", "r²SCAN Fermi sheets at 0 K, with their orbits in a magnetic field, in our DFT code, 2 runs (6 atoms): 30 to 145 s each on 16 vCPUs (AMD EPYC, AMD EPYC 9755).", "PBEsol Fermi sheets at 295 K, with their orbits in a magnetic field, in our DFT code (6 atoms): 116 s on 16 vCPUs (AMD EPYC).", "LAK Fermi sheets at 295 K, with their orbits in a magnetic field, in our DFT code (6 atoms): 233 s on 16 vCPUs (Intel Xeon).", "HSE06 Fermi sheets at 295 K, with their orbits in a magnetic field, in our DFT code (6 atoms): 341 s on 16 vCPUs (Intel Xeon).", "r²SCAN with spin–orbit coupling Fermi sheets at 295 K, with their orbits in a magnetic field, in our DFT code, in which at least one calculation stopped for want of memory: 95 s on 16 vCPUs (AMD EPYC).", "r²SCAN with spin–orbit coupling Fermi sheets at 295 K, with their orbits in a magnetic field, in our DFT code (6 atoms): 147 s on 16 vCPUs (Intel Xeon).", "r²SCAN phonons and their Hall coefficient, in our DFT code (6 atoms): 2,648 s on 32 vCPUs (Intel Xeon).", "r²SCAN with spin–orbit coupling Fermi sheets at 295 K, for the sum over their triangles, in our DFT code (6 atoms): 69 s on 16 vCPUs (AMD EPYC)."]}